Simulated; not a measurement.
{"formula": "MgHf2ZrN4", "space_group": "Imma", "property": "Bader charges", "method": {"name": "r²SCAN, with Bader's analysis of the density", "program": "our DFT code", "known_error": "In our tests on over 100 crystals, our DFT code's and VASP's mean charges of an element differed by 0.01 e in the median, and by about 0.3 e at most, in perchlorates, where our DFT code's match a calculation with all the electrons."}, "notes": ["A Bader charge is not an oxidation state: in a salt it's usually smaller, and in an alloy it also counts how the atoms share the space.", "Our own script averages the atoms' charges, and gives any maximum of the density on a bond between two like atoms of a non-metal or metalloid to those atoms.", "Electrons between the atoms, as in an electride, count as an atom's unless the density has a maximum there.", "The values leave out spin–orbit coupling."], "structure": {"cell": {"a": 6.381, "b": 6.386, "c": 9.01}, "sites": [["Mg", "4a", 0, 0, 0], ["Hf", "4b", 0, 0, 0.5], ["Hf", "4c", 0.25, 0.25, 0.25], ["Zr", "4d", 0.25, 0.25, 0.75], ["N", "8h", 0, 0.0053, 0.2492], ["N", "8i", 0.246, 0.25, 0.4978]], "relaxed_in": "r²SCAN", "starting_structure": "a calculated one from the Alexandria database"}, "values": {"mean_charges_e": {"Mg": 1.73, "Hf": 2.17, "Zr": 2.03, "N": -2.03}, "mean_basin_volumes_Å3": {"Mg": 4.8, "Hf": 10.8, "Zr": 11.3, "N": 13.5}}, "ground_state": {"method": "r²SCAN", "program": "our DFT code", "energy_above_hull_meV_per_atom": 31, "magnetic_order": "none"}, "run_times": {"this_property": ["Our DFT code, r²SCAN single point with Bader charges (16 atoms, 8×8×8 k-mesh): 13 s on 16 vCPUs (AMD EPYC)."]}}